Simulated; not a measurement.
{"formula": "Sr2CuAu4Ge3", "space_group": "P-4m2", "property": "Bader charges", "method": {"name": "r²SCAN, with Bader's analysis of the density", "program": "our DFT code", "known_error": "In our tests on over 100 crystals, our DFT code's and VASP's mean charges of an element differed by 0.01 e in the median, and by about 0.3 e at most, in perchlorates, where our DFT code's match a calculation with all the electrons."}, "notes": ["Sites are numbered by element in the order of the structure's list, and are given only where an element's atoms differ by 0.05 e or more.", "A Bader charge is not an oxidation state: in a salt it's usually smaller, and in an alloy it also counts how the atoms share the space.", "Our own script averages the atoms' charges, and gives any maximum of the density on a bond between two like atoms of a non-metal or metalloid to those atoms.", "Electrons between the atoms, as in an electride, count as an atom's unless the density has a maximum there.", "The values leave out spin–orbit coupling."], "structure": {"cell": {"a": 4.502, "c": 10.364}, "sites": [["Sr", "2g", 0, 0.5, 0.2474], ["Cu", "1a", 0, 0, 0], ["Au", "1c", 0.5, 0.5, 0.5], ["Au", "1d", 0, 0, 0.5], ["Au", "2g", 0, 0.5, 0.8791], ["Ge", "1b", 0.5, 0.5, 0], ["Ge", "2g", 0, 0.5, 0.6334]], "relaxed_in": "r²SCAN", "starting_structure": "a calculated one from the Alexandria database"}, "values": {"mean_charges_e": {"Sr": 1.45, "Cu": 0.12, "Au": -0.83, "Ge": 0.11}, "charges_of_unlike_sites_e": {"Au1": -0.69, "Au2": -0.69, "Au3": -0.98}, "mean_basin_volumes_Å3": {"Sr": 18.7, "Cu": 15.2, "Au": 25.2, "Ge": 18.9}}, "ground_state": {"method": "r²SCAN", "program": "our DFT code", "energy_above_hull_meV_per_atom": 18, "magnetic_order": "none"}, "run_times": {"this_property": ["Our DFT code, r²SCAN single point with Bader charges (10 atoms, 432 k-points): 58 s on 4 vCPUs (AMD EPYC)."]}}